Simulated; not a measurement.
{"formula": "Sc2MgSiC", "space_group": "P4/mmm", "property": "orbital make-up of the electronic states", "method": {"name": "r²SCAN, with Löwdin's projections of the states", "program": "our DFT code", "known_error": "In our tests on 61 crystals, our DFT code and VASP agreed within 0.05 eV on a centre and 1 point on a share nine times in ten, but another choice of orbitals often changes a share by 10 to 60% of itself, and typically moves a centre by 0.1 eV, or by 0.3 for an early metal's d and 0.7 for a metal's p."}, "notes": ["Our DFT code projects the states on free atoms' orbitals, made orthogonal by Löwdin's method, and our own script averages over energy, so counts and shares are approximate.", "A shell's centre is the mean energy of the middle 80% of its filled states, over all its element's atoms, and its marks are the means around their 10% and 90% points. Its count includes its share of the bonds, so a formally empty shell has one too.", "Energies are from the Fermi level, and states are counted down to −17 eV. A shell may have gaps between its marks, so its centre is a mean and needn't be a level. Weight in a distant band can pull a mark far out, and the centre too.", "Densities of states are of both spins, and are converged to about 5%, except beside narrow peaks and in dips. Those at the Fermi level are averaged over about 0.1 eV, so beside a steep edge they take in its tail.", "The rest of the states lies in shells that aren't named, such as most elements' outer s, or in no orbital, as between the atoms. Most metals' empty p shells aren't projected on, so their neighbours' counts and shares take in part of that weight.", "The d shell of Sc is wide enough to take in part of the neighbours' states, so its weight in the filled states and at the Fermi level can be too high."], "values": {"filled_shells": {"Sc 3d": {"electrons_per_atom": 1.8, "centre_eV": -2.39, "lower_mark_eV": null, "upper_mark_eV": -0.8}, "Si 3p": {"electrons_per_atom": 3.6, "centre_eV": -2.12, "lower_mark_eV": -4.0, "upper_mark_eV": -0.8}, "C 2p": {"electrons_per_atom": 3.8, "centre_eV": -2.49, "lower_mark_eV": -4.2, "upper_mark_eV": -1.0}}, "states_at_the_fermi_level_per_eV_per_atom": 0.089, "mean_states_per_eV_per_atom_in_ranges_from_the_fermi_level": {"−1.5 to 0 eV": 0.41, "−0.3 to 0 eV": 0.081, "0 to 0.3 eV": 0.11, "0 to 1.5 eV": 0.37}, "shares_at_the_fermi_level_percent": {"Sc 3d": 66, "Si 3p": 16, "C 2p": 10, "the rest": 8}, "states_at_the_fermi_level_per_eV_per_atom_of_its_element": {"Sc 3d": 0.15, "Si 3p": 0.07, "C 2p": 0.044}}, "structure": {"cell": {"a": 4.457, "c": 4.223}, "sites": [["Sc", "2e", 0, 0.5, 0.5], ["Mg", "1a", 0, 0, 0], ["Si", "1c", 0.5, 0.5, 0], ["C", "1b", 0, 0, 0.5]], "relaxed_in": "r²SCAN", "starting_structure": "a calculated one from the Alexandria database"}, "ground_state": {"method": "r²SCAN", "program": "our DFT code", "energy_above_hull_meV_per_atom": 23, "magnetic_order": "none"}, "notes_on_the_results": {"notes": ["Part of Sc 3d lies far down, among the s bands, which pull its lower mark down to −6.9 eV, so that isn't given as a value.", "Within 1.5 eV of the Fermi level the density of states, per eV and atom and averaged over about 0.1 eV, is highest (0.91) at +1.40 eV. Within 1.5 eV of the Fermi level it is lowest (0.079) at −0.10 eV."]}, "run_times": {"this_property": ["Our DFT code, r²SCAN single point with density of states (5 atoms, 576 k-points, 3,600-point k-mesh for the density of states): 16 s on 4 vCPUs (AMD EPYC)."]}}